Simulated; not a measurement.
{"formula": "C6H12CaMnO12", "space_group": "C2/c", "property": "orbital make-up of the electronic states", "method": {"name": "r²SCAN+U+rVV10 (U = 1.7 eV on Mn), with Löwdin's projections of the states", "program": "our DFT code", "known_error": "In our tests on eleven compounds of Cr to Ni, VASP's U, which acts on other orbitals than our DFT code's, gave the d states 1 to 9 points more of the valence edge, in one made the lowest empty state another band's, and moved the d states' centre up by up to 0.4 eV and the anion's p down by up to 0.6 in the five where those were compared, while another choice of orbitals often changes a share by 10 to 60% of itself."}, "notes": ["Our DFT code projects the states on free atoms' orbitals, made orthogonal by Löwdin's method, and our own script averages over energy, so counts and shares are approximate.", "A shell's centre is the mean energy of the middle 80% of its filled states, over all its element's atoms, and its marks are the means around their 10% and 90% points. Its count includes its share of the bonds, so a formally empty shell has one too.", "What a shell has below the lowest energy that is counted, as in the 2s bands of N, O and F, is left out, so its count can be short.", "Energies are from the valence-band top, and states are counted down to −12 eV. A shell may have gaps between its marks, so its centre is a mean and needn't be a level. Weight in a distant band can pull a mark far out, and the centre too.", "The U lowers the filled states of the shell that it acts on and raises the empty ones, so these figures depend on its size.", "The shares of the highest filled and the lowest empty state are means over any states that are degenerate with them. Those within 0.3 eV can differ, since a flatter band nearby can outweigh that state.", "The rest of the states lies in shells that aren't named, such as most elements' outer s, or in no orbital, as between the atoms. Most metals' empty p shells aren't projected on, so their neighbours' counts and shares take in part of that weight.", "The empty d shell of Ca is projected on for the shares, and not for the counts.", "The d shell of Ca is wide enough to take in part of the neighbours' states, so its weight in the filled states can be too high.", "The remaining notes are on the crystal's structure and ground state.", "In our tests on oxides of divalent Mn or Ni, the gap in r²SCAN with a U was mostly too narrow, by up to 1.8 eV.", "r²SCAN+U+rVV10 can choose the wrong magnetic order, or give one to a crystal that really has none."], "caution": "The crystal's structure or ground state is in some doubt; see the notes after the results.", "values": {"filled_shells": {"Mn 3d": {"electrons_per_atom": 5.2, "centre_eV": -1.98, "lower_mark_eV": -4.8, "upper_mark_eV": -0.1}, "H 1s": {"electrons_per_atom": 0.4, "centre_eV": -7.17, "lower_mark_eV": -9.1, "upper_mark_eV": -4.2}, "C 2p": {"electrons_per_atom": 2.2, "centre_eV": -6.54, "lower_mark_eV": -9.3, "upper_mark_eV": -3.1}, "O 2p": {"electrons_per_atom": 4.9, "centre_eV": -4.56, "lower_mark_eV": -8.5, "upper_mark_eV": -2.1}}, "shares_within_0.3_eV_of_the_valence_band_top_percent": {"Mn 3d": 58, "O 2p": 36, "C 2p": 1, "the rest": 4}, "shares_within_0.3_eV_of_the_conduction_band_bottom_percent": {"C 2p": 46, "O 2p": 27, "H 1s": 14, "Ca 3d": 6, "Mn 3d": 1, "the rest": 7}, "shares_of_the_highest_filled_state_percent": {"Mn 3d": 56, "O 2p": 39, "Ca 3d": 1, "the rest": 4}, "shares_of_the_lowest_empty_state_percent": {"C 2p": 46, "O 2p": 25, "H 1s": 15, "Ca 3d": 7, "the rest": 7}, "other_spins_edge_below_the_valence_band_top_eV": 1.69, "other_spins_edge_above_the_conduction_band_bottom_eV": 0.03, "top_and_bottom_have_opposite_spins": false}, "structure": {"cell": {"a": 13.504, "b": 7.529, "c": 13.165, "beta": 119.27}, "sites": [["Ca", "4e", 0, 0.117, 0.25], ["Mn", "4c", 0.25, 0.25, 0], ["H", "8f", 0.0344, 0.1983, 0.9738], ["H", "8f", 0.0952, 0.3055, 0.0904], ["H", "8f", 0.119, 0.3872, 0.6246], ["H", "8f", 0.1482, 0.3231, 0.445], ["H", "8f", 0.1647, 0.1406, 0.5087], ["H", "8f", 0.2542, 0.3399, 0.7442], ["C", "8f", 0.1248, 0.175, 0.7348], ["C", "8f", 0.1559, 0.4912, 0.2869], ["C", "8f", 0.1639, 0.3553, 0.717], ["O", "8f", 0.0702, 0.0771, 0.6478], ["O", "8f", 0.1088, 0.2155, 0.4478], ["O", "8f", 0.0992, 0.2763, 0.0201], ["O", "8f", 0.1089, 0.3516, 0.2323], ["O", "8f", 0.1484, 0.1224, 0.8361], ["O", "8f", 0.1993, 0.4943, 0.8965]], "relaxed_in": "r²SCAN+U+rVV10 (U = 1.7 eV on Mn)", "starting_structure": "a measured one from the Crystallography Open Database"}, "ground_state": {"method": "r²SCAN+U+rVV10", "program": "our DFT code", "energy_above_hull_meV_per_atom": 71, "magnetic_order": "ferromagnetic", "kind_of_order_is_decided_in_this_method": false}, "notes_on_the_results": {"notes": ["The remaining notes are on the crystal's structure and ground state.", "The magnetic order is undecided, since the lowest states are too close to rank with confidence.", "The gap depends on the order: in r²SCAN+U+rVV10 and on the same k-points, another state, with opposed spins and no net moment, has a gap that is 0.05 eV wider."]}, "run_times": {"this_property": ["Our DFT code, r²SCAN+U+rVV10 single point with density of states, 2 runs (64 atoms, 4×4×4 k-mesh, 9×9×9 k-mesh for the density of states, spin-polarised): 8.0 to 8.2 min each on 16 vCPUs (AMD EPYC).", "Of these, the runs added for the analysis of the shells (methods run: r²SCAN+U+rVV10) used 2.1 vCPU-hours.", "Of these, the runs added for the analysis of the band edges (methods run: r²SCAN+U+rVV10) used 2.2 vCPU-hours.", "A calculation may also rest on runs that weren't added for it."]}}